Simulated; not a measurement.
{"formula": "La4Ag2GaAl", "space_group": "R-3m", "property": "plasma frequency and Fermi velocity", "method": {"name": "r²SCAN", "program": "The DFT code and BoltzTraP2 26.3.1", "known_error": "In our tests on 28 metals, its plasma frequencies missed the measured ones by 13% in the median and were mostly too high, most of all in the magnets Fe and FeSn, at 1.7 and 2.6 times the measured."}, "notes": ["BoltzTraP2 interpolated the bands from 1794 irreducible k-points. The sums over the Fermi surface are at 300 K, without spin–orbit coupling. The plasma frequency is Drude's, unscreened. All electrons are taken to have one mean free path λ, which isn't calculated. Correlations that make electrons heavier are left out.", "These are the figures of the magnetic order that is given, and can change much with that order."], "caution": "The crystal's structure or ground state is in some doubt; see the notes after the results.", "structure": {"cell": {"a": 5.404, "c": 26.48}, "sites": [["La", "6c", 0, 0, 0.1221], ["La", "6c", 0, 0, 0.3725], ["Ag", "6c", 0, 0, 0.2438], ["Ga", "3a", 0, 0, 0], ["Al", "3b", 0, 0, 0.5]], "relaxed_in": "r²SCAN", "starting_structure": "a calculated one from the Alexandria database"}, "values": {"plasma_frequency_eV": 2.48, "rms_fermi_velocity_1e5_m_per_s": 2.8, "resistivity_times_mean_free_path_1e-16_ohm_m2": 26.5, "lowest_plasma_frequency_eV": 2.47, "highest_plasma_frequency_eV": 2.48, "resistivity_times_mean_free_path_along_best_axis_1e-16_ohm_m2": 26.4, "resistivity_times_mean_free_path_along_worst_axis_1e-16_ohm_m2": 26.6, "spin_polarisation_of_current_percent": -8}, "ground_state": {"method": "r²SCAN", "program": "dft", "energy_above_hull_meV_per_atom": 39, "magnetic_order": "ferromagnetic", "kind_of_order_is_decided_in_this_method": false}, "notes_on_the_results": {"notes": ["The plasma frequency is 2.48 eV in the ab plane and 2.47 along c, with a root mean square of 2.48.", "The resistivity times λ is 26.4 × 10⁻¹⁶ Ω m² in the ab plane and 26.6 along c, with a harmonic mean of 26.5.", "The mean plasma frequency is 1.68 eV for the majority spin and 1.82 eV for the minority spin, which add in squares. In these sums the two spins have 0.51 and 0.33 states per eV and atom, with root-mean-square velocities of 2.44 and 3.28 × 10⁵ m/s. With one relaxation time, the current's spin polarisation is 8%, in favour of the minority spin.", "The remaining notes are on the crystal's structure and ground state.", "The magnetic order is undecided, since the lowest states are too close to rank with confidence. DFT often gives a metal weak moments that the real one lacks, so this one's may not be real."]}, "run_times": {"this_property": ["r²SCAN single point with band energies, 11 runs (8 atoms, 500 k-points, spin-polarised): from 19 s (bands at 48 k-points) to 57 s (bands at 598 k-points) on 16 vCPUs (AMD EPYC), summing to 6.7 min.", "BoltzTraP2, band interpolation and Boltzmann transport, 5 runs (8 atoms, 12 bands): from 4 s (48 irreducible k-points) to 19 s (1,794 irreducible k-points) on 4 vCPUs (AMD EPYC), summing to 40 s.", "Together these used 1.8 vCPU-hours."]}}